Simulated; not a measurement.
{"formula": "AgMgF6", "space_group": "P-31c", "property": "electric field gradients and quadrupole couplings", "method": {"name": "r²SCAN", "program": "dft", "known_error": "In our tests on 74 crystals, none a known magnet or with a U, 83 quadrupole couplings lay typically 10% from the measured ones, but small ones can be far off, and in four salts with nearly degenerate d orbitals Fe's Mössbauer splittings were mostly 1.6 to 3 times too large."}, "notes": ["The gradients are for atoms at rest. Vzz is the tensor's principal value of largest size. A coupling is the size of eQVzz/h, for the isotope's tabulated quadrupole moment Q (Stone, IAEA, INDC(NDS)-0833, 2021).", "The remaining notes are on the crystal's structure and ground state.", "r²SCAN can choose the wrong magnetic order, or give one to a crystal that really has none."], "caution": "The crystal's structure or ground state is in some doubt; see the notes after the results.", "values": {"sites": {"Ag": {"Vzz_1e21_V_per_m2": -19.3, "asymmetry": 0.12}, "Mg": {"Vzz_1e21_V_per_m2": -1.73, "asymmetry": 0.13, "Vzz_axis": "towards a neighbouring F", "isotope": "25Mg", "quadrupole_coupling_size_MHz": 8.32, "highest_NQR_line_MHz": 2.49}, "F": {"Vzz_1e21_V_per_m2": 25.1, "asymmetry": 0.12}}}, "structure": {"cell": {"a": 4.903, "c": 9.341}, "sites": [["Ag", "2b", 0, 0, 0], ["Mg", "2c", "1/3", "2/3", 0.25], ["F", "12i", 0.0088, 0.3315, 0.1244]], "relaxed_in": "r²SCAN", "starting_structure": "a calculated one from the Alexandria database"}, "ground_state": {"method": "r²SCAN", "program": "dft", "energy_above_hull_meV_per_atom": 40, "magnetic_order": "antiferromagnetic", "kind_of_order_is_decided_in_this_method": false}, "notes_on_the_results": {"notes": ["The gradients are those of the magnetic state, whose order, uneven filling of the orbitals or slight distortion can give a site a gradient or an asymmetry that the structure's symmetry forbids. Where it makes a site's atoms differ, the largest is given. Vzz runs from +17.1 to +25.1 at F. An NQR line leaves out the hyperfine field of that order, which would split it.", "The remaining notes are on the crystal's structure and ground state.", "The magnetic order is undecided, since the lowest states are too close to rank with confidence.", "The gap depends on the order: in r²SCAN and on the same k-points, another state, with a net moment of 1.0 μB per formula unit, has a gap that is 0.14 eV narrower.", "A distortion to a lower symmetry strains the crystal by up to 1.4% and shifts atoms by up to 0.09 Å, which is averaged out in the structure that is given.", "Without a U, the gap in r²SCAN of a compound with moments on an open d shell can be several times too narrow."]}, "run_times": {"this_property": ["r²SCAN single point with electric field gradients (16 atoms, 240 k-points, spin-polarised): 38 s on 16 vCPUs (AMD EPYC)."]}}